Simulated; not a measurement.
{"formula": "Sr4SiAs4", "space_group": "P-43n", "property": "effective masses", "method": {"name": "r²SCAN+rVV10 without spin–orbit coupling or phonons, as the bare bands' conductivity masses, averaged over each edge's carriers at 300 K", "program": "The DFT code and BoltzTraP2 26.3.1", "known_error": "In our tests against HSE06 with spin–orbit coupling, r²SCAN's mean masses were 8% off for the electrons of 12 semiconductors and 13% off for the holes of nine, which were mostly too light."}, "notes": ["The distance to the next band is the least at one k-point, among the states within 0.1 eV of the edge.", "Spin–orbit coupling splits a degenerate valence top, and in our tests on nine cubic crystals made the holes' density-of-states mass 1.8 times lighter.", "The remaining notes are on the crystal's structure and ground state.", "The gap in r²SCAN+rVV10 is typically 20 to 30% too narrow, by our tests."], "structure": {"cell": {"a": 12.713}, "sites": [["Sr", "8e", 0.1447, 0.1447, 0.1447], ["Sr", "24i", 0.0963, 0.3556, 0.8678], ["Si", "2a", 0, 0, 0], ["Si", "6c", 0.25, 0.5, 0], ["As", "8e", 0.3922, 0.3922, 0.3922], ["As", "24i", 0.1059, 0.3517, 0.6166]], "relaxed_in": "r²SCAN+rVV10", "starting_structure": "a calculated one from the Materials Project"}, "values": {"electron_mass_mₑ": 1.1, "electron_density_of_states_mass_mₑ": 2.3, "effective_density_of_conduction_states_at_300_K_per_cm3": 8.9e+19, "conduction_bottom_at": "Γ", "distance_to_the_next_conduction_band_eV": 0.0, "hole_mass_mₑ": 1.3, "hole_density_of_states_mass_mₑ": 2.6, "effective_density_of_valence_states_at_300_K_per_cm3": 1e+20, "valence_top_at": "Γ", "distance_to_the_next_valence_band_eV": 0.0}, "ground_state": {"method": "r²SCAN+rVV10", "program": "dft", "energy_above_hull_meV_per_atom": 0, "magnetic_order": "none"}, "notes_on_the_results": {"notes": ["Two bands meet at the conduction bottom, to within 5 meV.", "Three bands meet at the valence top, to within 5 meV."]}, "run_times": {"this_property": ["r²SCAN+rVV10 single point with band energies, 7 runs (72 atoms, 4 k-points): from 34 s (bands at 6 k-points) to 31 min (bands at 320 k-points) on 16 vCPUs (AMD EPYC), summing to 69 min.", "BoltzTraP2, band interpolation and Boltzmann transport (72 atoms, 25 bands, 114 irreducible k-points): 4 s on 4 vCPUs (AMD EPYC).", "Together these used 18 vCPU-hours."]}}